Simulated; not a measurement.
{"formula": "BaFeAl3", "space_group": "Pm-3m", "property": "optical response and colour of a metal", "method": {"name": "r²SCAN", "program": "dft", "known_error": "In our tests on 21 metals, its reflectance near 633 nm missed the measured one by 4 percentage points in the median, but by 19 to 28 in copper, TiN and AuAl₂, and in an earlier test by 38 in VN."}, "notes": ["The spectrum is that of independent particles, without local fields or spin–orbit coupling. The free electrons' damping isn't calculated, but taken as 0.1 eV. The transitions between bands are smeared by 0.1 eV, and their lifetimes, which would smooth peaks and dips, are left out.", "A reflectance is a flat surface's at normal incidence, and the colour is that of its mirror reflection in daylight. They and ε are means over polarisations. The film is free-standing and has that mean ε, and the sunlight is AM1.5G. The sphere is far smaller than the wavelength, and a value for a range is a mean over photon energy. The dip is the lowest clear local minimum from 390 to 750 nm, and its place is only rough.", "These are the figures of the magnetic order that is given, and can change much with that order. The plasma energy and colour can be far off if the moments are false.", "The lowest plasmon is taken as the first energy at which ε₁ rises through zero with an ε₂ under 2, or under 5 if that zero is sharp. The strongest peak of energy loss can lie far higher. Over 8 eV ε₁ often grazes zero, so the plasmon can be many eV wide, and another zero could have counted. Its energy hasn't been tested against measurement.", "The remaining notes are on the crystal's structure and ground state.", "r²SCAN puts the magnetic metals Cr, Fe and Co too low in energy beside many of their compounds, so one that has been made can seem unstable, most of all where that element is among its competing phases.", "r²SCAN can give a metal moments that are too large, or that the real one lacks, and can choose the wrong order."], "structure": {"cell": {"a": 4.727}, "sites": [["Ba", "1a", 0, 0, 0], ["Fe", "1b", 0.5, 0.5, 0.5], ["Al", "3c", 0, 0.5, 0.5]], "relaxed_in": "r²SCAN", "starting_structure": "a calculated one from the Alexandria database"}, "values": {"unscreened_plasma_energy_of_free_electrons_eV": 2.22, "lowest_plasmon_eV": 12.27, "interband_onset_eV": null, "reflectance_percent": {"450 nm": 45, "550 nm": 53, "633 nm": 46, "650 nm": 45}, "permittivity_at_633_nm": {"ε1": 18, "ε2": 16}, "dip_in_reflectance": {"wavelength_nm": 460, "reflectance_percent": 45}, "interband_ε2": {"0.5 eV": 12, "0.75 eV": 5.4, "1 eV": 13, "1.25 eV": 14, "1.5 eV": 10, "2 eV": 18, "3 eV": 17, "5 eV": 7.0}, "colour_CIELAB": {"L*": 77, "a*": -5, "b*": 5, "C*": 7}, "sunlight_absorbed_by_an_opaque_piece_percent": 55, "daylight_through_a_10_nm_film_percent": 19, "absorption_of_a_small_sphere_in_water_um2_per_um3": {"400 to 700 nm": 11, "700 to 1350 nm": 4.0}, "mean_interband_ε2_from_800_to_2500_nm": 11}, "ground_state": {"method": "r²SCAN", "program": "dft", "energy_above_hull_meV_per_atom": 108, "magnetic_order": "antiferromagnetic"}, "notes_on_the_results": {"notes": ["The mean ε₁ first rises through zero at 0.65 eV, but with an ε₂ of 8.8 that is too damped to count as a plasmon. The lowest zero that is sharp, or has little loss, is the plasmon at 12.27 eV.", "Up to 8 eV, the mean ε₂ of the transitions between bands has local peaks of 16 at 1.2 eV and 25 at 2.2 eV. It is already over 1 at 0.3 eV, the lowest energy that is looked at, so no onset is given. A clear window, in which it stays under 1 just above the plasmon, is looked for only where the plasmon lies under 5 eV.", "Between 0.5 and 5 eV, a small sphere of it in water absorbs with its most prominent peak at 0.64 eV, where its cross-section for each volume is 6.9 μm² per μm³ and ε is −0.54 + 9.0i. By 5 eV that cross-section has risen further, to 77. The sphere's plasmon needs ε₁ near −3.5 and a small ε₂."]}, "run_times": {"this_property": ["r²SCAN single point with independent-particle optics (10 atoms, 432 k-points, 117 bands, k·p interpolation between the k-points, spin-polarised): 89 s on 4 vCPUs (AMD EPYC)."]}}